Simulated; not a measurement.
{"formula": "BeSe", "space_group": "F-43m", "property": "relaxed structure and ground state", "method": {"name": "optB86b-vdW", "program": "VASP 6.6.1", "in_general": "The crystal is relaxed with density functional theory in VASP, a plane-wave PAW code, using optB86b-vdW, a nonlocal van der Waals functional, with spin. DFT starts from a learned potential's guess (PET-MAD or PET-OMat) where that lies near the starting structure, and from the starting structure too where the guess goes far. A few collinear magnetic orders are tried wherever a moment survives, and the relaxation keeps the starting symmetry unless such an order lowers it. All this is at 0 K, for perfectly ordered crystals, without zero-point energy, spin–orbit coupling or a Hubbard U. VASP gives the energies, forces and stresses, and our own optimiser moves the atoms and the cell, with the stress corrected for the finite cutoff."}, "values": {"volume_Å3_per_atom": 17.23, "density_g_per_cm3": 4.24, "formation_energy_eV_per_atom": -0.838, "band_gap_eV": 2.65, "least_direct_gap_eV": 4.26, "magnetic_order": "none"}, "structure": {"cell": {"a": 5.166}, "sites": [["Be", "4a", 0, 0, 0], ["Se", "4c", 0.25, 0.25, 0.25]], "relaxed_in": "optB86b-vdW", "starting_structure": "a calculated one from the Materials Project", "before_relaxation": {"space_group": "F-43m", "cell": {"a": 5.168}, "sites": [["Be", "4a", 0, 0, 0], ["Se", "4c", 0.25, 0.25, 0.25]]}}, "notes_on_the_results": {"notes": ["Relaxed BeSe: space group F-43m, 2 atoms in the primitive cell, 17.23 Å³ per atom, 4.24 g/cm³", "Neighbours: Be has 4 Se at 2.24 Å [BeSe₄ tetrahedron]. Se has 4 Be at 2.24 Å. The shortest Be–Be distance is 3.65 Å.", "Formation energy: −0.838 eV per atom, from hcp Be (space group P6_3/mmc) and trigonal Se (space group P3_121).", "Magnetism: no moments survive from a start with parallel spins.", "Band gap (optB86b-vdW): 2.65 eV, indirect, from Γ to X. The least direct gap is 4.26 eV, at Γ."]}, "run_times": {"this_calculation": ["VASP, optB86b-vdW single point, 2 runs (2 atoms): 8 s (5×5×5 k-mesh, spin-polarised, light settings) and 9 s (8×8×8 k-mesh) on 16 vCPUs.", "The learned potential PET-OMat, finite-difference Hessian to precondition DFT's relaxation (2 atoms): 10 s on 4 vCPUs (AMD EPYC).", "VASP, optB86b-vdW relaxation (2 atoms, 5×5×5 k-mesh, 3 steps): 12 s on 16 vCPUs (AMD EPYC).", "VASP, optB86b-vdW single point with band energies (2 atoms, 7×7×7 k-mesh, bands at 79 k-points): 12 s on 16 vCPUs (AMD EPYC).", "Together these used 12 vCPU-minutes."]}}